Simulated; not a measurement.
{"formula": "Ti6CBi", "space_group": "R-3m", "property": "relaxed structure and formation energy", "method": {"name": "r²SCAN", "program": "our DFT code", "known_error": "On alloys and other crystals with few anions or none in our tests, it missed measured formation enthalpies by 0.05 eV per atom and volumes by 1.5% on average. Its competing phases and elements may have used any of our builds. Put on one zero, their energies agreed within 0.13 meV per atom in nine of ten, but about one magnetic run in fifty ended in another state."}, "notes": ["A learned potential took the relaxation's first steps, and DFT finished it. No distortion of lower symmetry was looked for, except any that an order of spins or orbitals brings, so the crystal may be unstable against one.", "The values with spin–orbit coupling rest on a further run, with no atom moved. All the others leave it out. In our tests on six compounds, our DFT code and VASP differed by 0.01 eV per atom on average in the coupling's effect on the formation energy.", "The hull is built from a list of measured and predicted phases of these elements, in the same method. Most of those were relaxed by a learned potential and then loosely by DFT, which in a few left the potential's cell as it was.", "In our tests the cohesive energies of 22 transition metals missed by 0.4 eV per atom on average, and a compound carries its elements' errors in proportion.", "Without spin–orbit coupling, which lowers free atoms of Tl, Pb, Bi and Po, the cohesive energy is too high.", "The states at the Fermi level are averaged over about 0.1 eV.", "The formation energy is relative to ω-Ti (lower in r²SCAN than its usual form), graphite and rhombohedral Bi.", "Our list of phases has no other structure of this formula, so none was compared."], "values": {"formation_energy_eV_per_atom": -0.323, "energy_above_hull_meV_per_atom": 54, "cohesive_energy_eV_per_atom": 5.07, "band_gap_eV": 0.0, "states_at_fermi_level_per_eV_per_atom": 0.47, "unenhanced_sommerfeld_coefficient_mJ_per_K2_per_mol_of_atoms": 1.1, "density_g_per_cm3": 6.28, "volume_Å3_per_atom": 16.8, "magnetic_order": "none", "formation_energy_with_spin_orbit_eV_per_atom": -0.308, "band_gap_with_spin_orbit_eV": 0.0, "states_at_fermi_level_with_spin_orbit_per_eV_per_atom": 0.46, "dimensions_of_bonding": 3, "is_polar": false, "nearest_neighbours_Å": {"Ti–C": 2.08, "Ti–Bi": 2.9}, "neighbours": {"Ti": "1 C at 2.08 Å, 11 Ti at 2.73 to 3.44 Å and 2 Bi at 2.90 and 3.06 Å", "C": "6 Ti at 2.08 Å [CTi₆ octahedron, angles 82 to 98°]", "Bi": "12 Ti (6 at 2.90 and 6 at 3.06 Å)"}, "lowest_mixture_of_other_formulas": [{"formula": "Ti3Bi", "space_group": "C2/m", "share_of_atoms": 0.5, "formation_energy_eV_per_atom": -0.189, "structure_is_from": "our own calculations"}, {"formula": "Ti3C2", "space_group": "Fddd", "share_of_atoms": 0.312, "formation_energy_eV_per_atom": -0.903, "structure_is_from": "Alexandria"}, {"formula": "Ti", "share_of_atoms": 0.188}], "energy_above_that_mixture_meV_per_atom": 54}, "structure": {"cell": {"a": 8.172, "c": 6.972}, "sites": [["Ti", "18h", 0.1284, 0.8716, 0.1461], ["C", "3a", 0, 0, 0], ["Bi", "3b", 0, 0, 0.5]], "relaxed_in": "r²SCAN", "before_relaxation": {"source": "a calculated one from the Alexandria database", "space_group": "R-3m", "cell": {"a": 8.207, "c": 7.006}, "sites": [["Ti", "18h", 0.1282, 0.8718, 0.1459], ["C", "3a", 0, 0, 0], ["Bi", "3b", 0, 0, 0.5]]}}, "notes_on_the_results": {"notes": ["No lower state came from starting with parallel spins."]}, "run_times": {"relaxation_and_ground_state": ["The learned potential PET-MAD, first guess at the structure, which DFT may not use (8 atoms): 10 s on 4 vCPUs (AMD EPYC).", "Our DFT code, r²SCAN single point, 5 runs (8 atoms): from 8 s (80 k-points, spin-polarised) to 16 s (800 k-points) on 4 vCPUs (AMD EPYC), summing to 59 s.", "Our DFT code, r²SCAN relaxation (8 atoms, 7×7×7 k-mesh, 6 steps): 9 s on 16 vCPUs (AMD EPYC).", "Our DFT code, r²SCAN single point with band energies (8 atoms, 325 k-points, bands at 185 k-points): 9 s on 16 vCPUs (AMD EPYC).", "Our DFT code, r²SCAN single point with density of states (8 atoms, 180 k-points, 1,440-point k-mesh for the density of states): 17 s on 4 vCPUs (AMD EPYC).", "Our DFT code, r²SCAN+SOC single point with density of states (8 atoms, 180 k-points, 1,440-point k-mesh for the density of states): 19 s on 16 vCPUs (AMD EPYC).", "Together these used 16 vCPU-minutes."]}}